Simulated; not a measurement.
{"material": "amorphous Si oxynitride with 26% N", "nominal_atomic_percent": {"N": 16.61, "O": 47.28, "Si": 36.1}, "how_its_cells_were_made": "The learned potential PET-MAD-S 1.6 cooled 6 melts of about 98 atoms (starting temperature 3800 to 4400 K) at 85 to 97 K/ps, with its pressure corrected to DFT's, to 45% of their starting temperature, and then to 300 K in a few ps. VASP, in r²SCAN+rVV10 without spin, then relaxed each glass's atoms and volume at 0 K. Springs kept the hot anions from pairing. So fast a quench leaves more disorder than a real glass has, and the composition may really crystallise or unmix.", "cell": "Number 1 of 6. One cell's values scatter about the glass's.", "atoms_in_the_cell": {"N": 16, "O": 46, "Si": 35}, "structure": {"method": "A learned potential's quench, last relaxed in r²SCAN+rVV10 by our DFT code.", "cubic_cell_side_angstrom": 10.814, "positions_angstrom": {"N": [[9.83, 6.57, 8.61], [10.64, 0.2, 7.29], [10.23, 7.48, 0.39], [2.64, 10.51, 7.57], [3.39, 6.18, 3.63], [1.61, 4.2, 2.4], [5.66, 3.0, 5.15], [8.27, 7.24, 4.55], [7.68, 7.76, 9.95], [6.62, 10.49, 9.25], [0.54, 9.88, 1.22], [4.37, 8.19, 2.66], [9.0, 9.53, 8.38], [10.08, 5.55, 3.54], [3.26, 8.97, 5.21], [0.79, 8.95, 9.09]], "O": [[5.64, 7.87, 5.07], [5.29, 4.14, 7.52], [1.28, 3.28, 10.47], [6.38, 1.18, 0.88], [7.09, 5.59, 8.51], [8.22, 5.41, 10.74], [7.71, 0.16, 6.65], [5.21, 10.16, 6.88], [6.03, 1.73, 7.7], [7.67, 3.53, 6.28], [8.08, 6.85, 1.95], [9.99, 4.97, 6.43], [5.81, 10.45, 2.9], [1.68, 6.6, 9.77], [7.52, 7.62, 7.09], [6.42, 5.61, 5.6], [10.21, 8.42, 3.09], [7.48, 1.92, 3.01], [1.05, 4.68, 8.19], [4.79, 1.93, 2.98], [1.44, 2.22, 7.9], [3.66, 6.55, 0.63], [3.18, 10.45, 2.02], [3.14, 3.36, 4.39], [9.49, 0.78, 1.87], [10.34, 4.65, 0.9], [5.09, 9.79, 0.47], [7.54, 4.69, 3.54], [3.74, 0.98, 5.39], [4.4, 6.1, 9.02], [1.69, 7.54, 1.95], [1.38, 4.99, 5.03], [3.63, 3.21, 0.82], [10.81, 7.28, 5.44], [2.42, 10.71, 10.28], [8.59, 9.86, 0.28], [5.64, 3.97, 10.08], [4.61, 1.4, 9.94], [9.9, 3.04, 2.9], [9.45, 9.53, 5.42], [3.46, 8.43, 9.37], [10.38, 0.5, 10.03], [9.59, 3.91, 9.11], [1.6, 1.56, 1.46], [3.35, 3.49, 9.04], [8.54, 2.84, 0.6]], "Si": [[3.24, 7.03, 2.14], [5.65, 0.3, 10.52], [8.56, 6.93, 0.4], [10.71, 4.38, 2.46], [1.96, 0.03, 1.05], [4.3, 2.26, 4.5], [9.95, 10.68, 0.67], [4.62, 9.7, 2.04], [9.71, 8.17, 4.61], [7.88, 9.42, 9.69], [9.13, 10.25, 6.81], [0.23, 7.38, 9.65], [4.15, 7.86, 4.37], [2.4, 9.6, 9.08], [3.75, 10.25, 6.12], [6.17, 3.01, 6.79], [8.05, 6.9, 8.49], [1.38, 0.76, 7.36], [8.44, 6.07, 3.32], [6.13, 1.18, 2.48], [9.18, 4.14, 10.68], [6.94, 7.13, 5.62], [2.49, 4.73, 3.86], [5.61, 5.02, 8.81], [10.47, 10.19, 8.84], [8.8, 2.2, 2.09], [3.3, 6.89, 9.9], [4.36, 2.98, 10.2], [1.76, 3.45, 8.94], [2.04, 3.09, 1.12], [6.89, 4.2, 4.96], [0.28, 8.27, 1.72], [6.38, 0.17, 7.6], [10.76, 5.68, 5.15], [10.28, 4.99, 8.04]]}}, "density": {"method": "The volume that VASP's r²SCAN+rVV10 gave after the learned potential's quench.", "known_error": "It was 4% from the measured density (root mean square) in 45 oxide glasses and dense films.", "g_per_cm3": 2.55}, "thermal_conductivity": {"method": "Calculated by the harmonic theory of Allen and Feldman, in r²SCAN+rVV10 without spin, by our plane-wave PAW DFT code. That relaxed the cell's atoms again at its volume, to 0.003 eV/Å, and found its force constants by perturbation theory, at 500 eV and Γ. They were interpolated to 4×4×4 wavevectors, with the long-ranged forces of the Born charges. A mode's diffusivity sums its couplings to the others by the heat flux, and we gave that sum's delta function a Gaussian's standard deviation of 1.7 meV, which is four spacings of the lower half of the modes. The modes have Bose–Einstein statistics, and the structure is frozen at every temperature. Anharmonicity, the long free paths of sound waves, any electrons' heat and a film's interfaces are left out.", "known_error": "It usually reads low, and it failed its check on films. For about 55 bulk oxide glasses at room temperature, it gave a median 0.8 of the measured value, and 0.65 to 1.1 for eight in ten. About a quarter of those were measured as diffusivities, which we multiplied by our own heat capacities. For 19 oxide and nitride films the median was 0.8 too, but that range was 0.5 to 1.6, and it predicted the changes between one laboratory's films no better than assuming none. In–Zn and In–Ga–Zn oxides read 0.45 to 0.75, and no oxide of Hf or Zr could be checked. Other temperatures are nearly unchecked, and the cold values can be much lower still, as Si₃N₄'s was at 100 K.", "at_300_k_w_per_m_k": 0.96, "along_x_y_and_z_at_300_k_w_per_m_k": [0.937, 0.97, 0.974], "by_temperature_w_per_m_k": {"100 K": 0.409, "150 K": 0.612, "200 K": 0.763, "250 K": 0.874, "300 K": 0.96, "400 K": 1.08, "500 K": 1.15, "600 K": 1.2}}, "dielectric_response": {"method": "Perturbation theory in r²SCAN+rVV10 by our DFT code, on a shifted 2×2×2 mesh, with the ions' part from the harmonic modes at Γ. One soft mode can dominate that part in a cell.", "known_error": "These weren't themselves checked against measurements. In 356 oxide cells both constants were a median 2% above those of a method in VASP, whose static constant erred by about 25% against measured oxides. That one was 1.6 to 1.8 times too high for five of nine films with much La or Zr, and only 0.4 to 0.6 of the four highest measured constants, those of Nb₂O₅, SrTa₂O₆, LaLuO₃ and a bismuth borate.", "electronic_dielectric_constant": 2.65, "static_dielectric_constant": 4.92, "mean_born_charges_e": {"N": -2.05, "O": -1.72, "Si": 3.21}}, "run_times": ["r²SCAN+rVV10 relaxation, perturbation theory with a field and Allen–Feldman sums in our DFT code (97 atoms): 379 s on 16 vCPUs (AMD EPYC)."]}